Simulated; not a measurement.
{"series": "recombinative desorption, as the cover of the other sites changes (reaction: H* + H* → H₂(g); crystal: Si; face: (001)-2×1; a guest atom: with one Sn atom as the first atom's partner in its dimer; at neighbouring atoms of two dimers in one row (Si–H and Si–H))", "what_changes": "the cover of the other sites", "about": "These values are gathered from the members' own records, and the series may have further members that aren't given here. A pair of members is compared in the methods that have both. The methods disagree on it if two put it in opposite orders, each by more than any stated margin, and it's otherwise too close to tell if one is within that margin. Signs are counted likewise. A percentage is null where the mean size is within the margin. Agreement between methods doesn't show that they're right.", "quantities": [{"quantity": "the barrier from the lowest earlier minimum on the surface to the saddle, in eV", "methods_and_checks": ["Plane-wave PAW DFT on slabs in the DFT code, with no zero-point terms. A learned potential proposed the structures, r²SCAN+rVV10 converged them, and any other method is a single point on those. This sort of step missed our check against measurements. Against 6 measured barriers to the desorption of H₂ from Si, Ge and diamond, and of HCl and HBr from Ge, with zero-point terms added and the lowest of our mechanisms for each, r²SCAN+rVV10 was off by 0.33 eV on average (15% of their mean size), and too high in 4. On the same structures the error was 0.34 eV (15%) in HSE06-D3(BJ), 0.43 eV (19%) in rev-vdW-DF2, 0.49 eV (21%) in RPBE. Of 8 differences over 0.3 eV between those cases, r²SCAN+rVV10 had the right sign in 8, and was off by 0.63 eV (39%) on average. Most of the references rest on desorption peaks with an assumed prefactor, and are uncertain by about 15%. The largest misses, on diamond, are each for one mechanism. RPBE has no dispersion term, so can put a state that dispersion binds, as it does a large adsorbed molecule, far too high. The methods' agreement is therefore also counted without it."], "members": [{"member": "H", "r²SCAN+rVV10": 2.35, "HSE06-D3(BJ)": 2.33, "rev-vdW-DF2": 2.09, "RPBE": 2.14}, {"member": "none", "r²SCAN+rVV10": 2.07, "HSE06-D3(BJ)": 2.01, "rev-vdW-DF2": 1.87, "RPBE": 1.89}], "agreement": {"margin": 0.03, "all methods but RPBE": {"on_each_member's_sign": {"agree": 2, "disagree": 0}, "on_each_pair's_order": {"agree": 1, "disagree": 0}}, "all methods": {"on_each_member's_sign": {"agree": 2, "disagree": 0}, "on_each_pair's_order": {"agree": 1, "disagree": 0}}, "HSE06-D3(BJ) against r²SCAN+rVV10": {"on_each_member's_sign": {"agree": 2, "disagree": 0}, "on_each_pair's_order": {"agree": 1, "disagree": 0}, "mean_difference": -0.04, "mean_absolute_difference_as_percent_of_the_mean_size": 1.8, "mean_absolute_difference_in_changes_between_members_as_percent_of_their_mean_size": 14.3}, "rev-vdW-DF2 against r²SCAN+rVV10": {"on_each_member's_sign": {"agree": 2, "disagree": 0}, "on_each_pair's_order": {"agree": 1, "disagree": 0}, "mean_difference": -0.23, "mean_absolute_difference_as_percent_of_the_mean_size": 10.4, "mean_absolute_difference_in_changes_between_members_as_percent_of_their_mean_size": 21.4}, "RPBE against r²SCAN+rVV10": {"on_each_member's_sign": {"agree": 2, "disagree": 0}, "on_each_pair's_order": {"agree": 1, "disagree": 0}, "mean_difference": -0.195, "mean_absolute_difference_as_percent_of_the_mean_size": 8.8, "mean_absolute_difference_in_changes_between_members_as_percent_of_their_mean_size": 10.7}}}, {"quantity": "the largest rise on the whole way from the reactants to the products, any desorption included, in eV", "methods_and_checks": ["Plane-wave PAW DFT on slabs in the DFT code, with no zero-point terms. A learned potential proposed the structures, r²SCAN+rVV10 converged them, and any other method is a single point on those. This sort of step missed our check against measurements. Against 6 measured barriers to the desorption of H₂ from Si, Ge and diamond, and of HCl and HBr from Ge, with zero-point terms added and the lowest of our mechanisms for each, r²SCAN+rVV10 was off by 0.33 eV on average (15% of their mean size), and too high in 4. On the same structures the error was 0.34 eV (15%) in HSE06-D3(BJ), 0.43 eV (19%) in rev-vdW-DF2, 0.49 eV (21%) in RPBE. Of 8 differences over 0.3 eV between those cases, r²SCAN+rVV10 had the right sign in 8, and was off by 0.63 eV (39%) on average. Most of the references rest on desorption peaks with an assumed prefactor, and are uncertain by about 15%. The largest misses, on diamond, are each for one mechanism. RPBE has no dispersion term, so can put a state that dispersion binds, as it does a large adsorbed molecule, far too high. The methods' agreement is therefore also counted without it."], "members": [{"member": "H", "r²SCAN+rVV10": 2.35, "HSE06-D3(BJ)": 2.34, "rev-vdW-DF2": 2.24, "RPBE": 2.14}, {"member": "none", "r²SCAN+rVV10": 2.07, "HSE06-D3(BJ)": 2.01, "rev-vdW-DF2": 1.87, "RPBE": 1.89}], "agreement": {"margin": 0.03, "all methods but RPBE": {"on_each_member's_sign": {"agree": 2, "disagree": 0}, "on_each_pair's_order": {"agree": 1, "disagree": 0}}, "all methods": {"on_each_member's_sign": {"agree": 2, "disagree": 0}, "on_each_pair's_order": {"agree": 1, "disagree": 0}}, "HSE06-D3(BJ) against r²SCAN+rVV10": {"on_each_member's_sign": {"agree": 2, "disagree": 0}, "on_each_pair's_order": {"agree": 1, "disagree": 0}, "mean_difference": -0.035, "mean_absolute_difference_as_percent_of_the_mean_size": 1.6, "mean_absolute_difference_in_changes_between_members_as_percent_of_their_mean_size": 17.9}, "rev-vdW-DF2 against r²SCAN+rVV10": {"on_each_member's_sign": {"agree": 2, "disagree": 0}, "on_each_pair's_order": {"agree": 1, "disagree": 0}, "mean_difference": -0.155, "mean_absolute_difference_as_percent_of_the_mean_size": 7.0, "mean_absolute_difference_in_changes_between_members_as_percent_of_their_mean_size": 32.1}, "RPBE against r²SCAN+rVV10": {"on_each_member's_sign": {"agree": 2, "disagree": 0}, "on_each_pair's_order": {"agree": 1, "disagree": 0}, "mean_difference": -0.195, "mean_absolute_difference_as_percent_of_the_mean_size": 8.8, "mean_absolute_difference_in_changes_between_members_as_percent_of_their_mean_size": 10.7}}}, {"quantity": "the reaction energy, in eV", "methods_and_checks": ["Plane-wave PAW DFT on slabs in the DFT code, with no zero-point terms. A learned potential proposed the structures, r²SCAN+rVV10 converged them, and any other method is a single point on those. This sort of step missed our check against measurements. Against 6 measured barriers to the desorption of H₂ from Si, Ge and diamond, and of HCl and HBr from Ge, with zero-point terms added and the lowest of our mechanisms for each, r²SCAN+rVV10 was off by 0.33 eV on average (15% of their mean size), and too high in 4. On the same structures the error was 0.34 eV (15%) in HSE06-D3(BJ), 0.43 eV (19%) in rev-vdW-DF2, 0.49 eV (21%) in RPBE. Of 8 differences over 0.3 eV between those cases, r²SCAN+rVV10 had the right sign in 8, and was off by 0.63 eV (39%) on average. Most of the references rest on desorption peaks with an assumed prefactor, and are uncertain by about 15%. The largest misses, on diamond, are each for one mechanism. RPBE has no dispersion term, so can put a state that dispersion binds, as it does a large adsorbed molecule, far too high. The methods' agreement is therefore also counted without it."], "members": [{"member": "H", "r²SCAN+rVV10": 2.32, "HSE06-D3(BJ)": 2.34, "rev-vdW-DF2": 2.24, "RPBE": 2.09}, {"member": "none", "r²SCAN+rVV10": 1.89, "HSE06-D3(BJ)": 1.8, "rev-vdW-DF2": 1.63, "RPBE": 1.47}], "agreement": {"margin": 0.03, "all methods but RPBE": {"on_each_member's_sign": {"agree": 2, "disagree": 0}, "on_each_pair's_order": {"agree": 1, "disagree": 0}}, "all methods": {"on_each_member's_sign": {"agree": 2, "disagree": 0}, "on_each_pair's_order": {"agree": 1, "disagree": 0}}, "HSE06-D3(BJ) against r²SCAN+rVV10": {"on_each_member's_sign": {"agree": 2, "disagree": 0}, "on_each_pair's_order": {"agree": 1, "disagree": 0}, "mean_difference": -0.035, "mean_absolute_difference_as_percent_of_the_mean_size": 2.6, "mean_absolute_difference_in_changes_between_members_as_percent_of_their_mean_size": 25.6}, "rev-vdW-DF2 against r²SCAN+rVV10": {"on_each_member's_sign": {"agree": 2, "disagree": 0}, "on_each_pair's_order": {"agree": 1, "disagree": 0}, "mean_difference": -0.17, "mean_absolute_difference_as_percent_of_the_mean_size": 8.1, "mean_absolute_difference_in_changes_between_members_as_percent_of_their_mean_size": 41.9}, "RPBE against r²SCAN+rVV10": {"on_each_member's_sign": {"agree": 2, "disagree": 0}, "on_each_pair's_order": {"agree": 1, "disagree": 0}, "mean_difference": -0.325, "mean_absolute_difference_as_percent_of_the_mean_size": 15.4, "mean_absolute_difference_in_changes_between_members_as_percent_of_their_mean_size": 44.2}}}]}